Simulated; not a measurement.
{"formula": "Ho3ReO7", "space_group": "C222_1", "property": "band gap", "method": {"name": "HSE06, without phonons or spin–orbit coupling", "program": "our DFT code", "known_error": "In our one test on a magnet of a 4d or 5d metal HSE06's gap was about 2 eV wider than the measured one, and in 44 magnetic insulators of 3d metals it missed by 0.7 eV on average."}, "notes": ["Real 4f levels can lie within the gap, and absorb light below it.", "HSE06 with spin–orbit coupling isn't set up here for magnets.", "Spin–orbit coupling, which is left out, may change this gap.", "An atomic sphere holds only a third to three quarters of a 4d or 5d ion's spin.", "Coordinates of k are in the reciprocal axes of the conventional cell.", "The remaining notes are on the crystal's structure and ground state.", "Ho is calculated as trivalent, with its 4f electrons held in the core, so their moment and levels are left out. Its PAW file is pslibrary's, regenerated with an added f projector that was set by agreement with VASP.", "r²SCAN can choose the wrong magnetic order, or give one to a crystal that really has none."], "caution": "Some of these results are doubtful; see the notes after them.", "structure": {"cell": {"a": 7.448, "b": 10.408, "c": 7.343}, "sites": [["Ho", "4a", 0.04, 0, 0], ["Ho", "8c", 0.2315, 0.2679, 0.7575], ["Re", "4a", 0.5023, 0, 0], ["O", "4b", 0, 0.1303, 0.25], ["O", "4b", 0, 0.5754, 0.25], ["O", "4b", 0, 0.8634, 0.25], ["O", "8c", 0.1749, 0.3698, 0.0392], ["O", "8c", 0.2041, 0.3777, 0.4761]], "relaxed_in": "r²SCAN", "starting_structure": "a calculated one from the Materials Project"}, "values": {"band_gap_eV": 1.85, "gap_type": "indirect", "valence_top_at": "zone-boundary point k = (0, 0, 0.5)", "conduction_bottom_at": "Γ", "least_direct_gap_eV": 1.88, "least_direct_gap_at": "zone-boundary point k = (0, 0, 0.5)", "band_gap_with_spin_orbit_eV": null, "sizes_of_the_largest_moments_within_atomic_spheres_μB": {"Re": 0.87}}, "ground_state": {"method": "r²SCAN", "program": "our DFT code", "energy_above_hull_meV_per_atom": 27, "band_gap_eV": 0.58, "magnetic_order_without_4f_moments": "antiferromagnetic"}, "notes_on_the_results": {"notes": ["HSE06 can hold up moments and open a false gap in a compound of a 4d or 5d metal that is really a metal, as many ruthenates and molybdates are.", "The remaining notes are on the crystal's structure and ground state.", "The ground state leaves out spin–orbit coupling, which is strong on Re, and can change or remove the moments, and with them the order and any gap."]}, "run_times": {"this_property": ["Our DFT code, HSE06 single point with band energies (22 atoms, 36 k-points, bands at 4 k-points, spin-polarised): 6.8 min on 16 vCPUs (AMD EPYC)."]}}